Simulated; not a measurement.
{"material": "amorphous Si₈₁Ca₁₉ oxynitride with 38% N", "nominal_atomic_percent": {"Ca": 7.54, "N": 22.93, "O": 37.41, "Si": 32.13}, "how_its_cells_were_made": "The learned potential PET-MAD-S 1.6 cooled 6 melts of about 98 atoms (starting temperature 3800 to 4300 K) at 84 to 95 K/ps, with its pressure corrected to DFT's, to 45% of their starting temperature, and then to 300 K in a few ps. VASP, in r²SCAN+rVV10 without spin, then relaxed each glass's atoms and volume at 0 K. Springs kept the hot anions from pairing. So fast a quench leaves more disorder than a real glass has, and the composition may really crystallise or unmix.", "cell": "Number 6 of 6. One cell's values scatter about the glass's.", "atoms_in_the_cell": {"Ca": 7, "N": 22, "O": 36, "Si": 31}, "structure": {"method": "A learned potential's quench, last relaxed in r²SCAN+rVV10 by our DFT code.", "cubic_cell_side_angstrom": 11.18, "positions_angstrom": {"Ca": [[5.6, 0.31, 10.98], [6.0, 1.4, 2.94], [3.4, 8.37, 5.16], [8.41, 5.61, 7.64], [0.06, 8.81, 2.67], [5.9, 3.78, 11.1], [0.39, 2.95, 7.84]], "N": [[3.38, 2.93, 5.39], [9.72, 2.76, 0.75], [5.93, 5.45, 1.7], [2.04, 9.75, 10.1], [0.87, 6.54, 3.41], [4.0, 0.95, 7.37], [7.65, 11.15, 4.9], [9.99, 10.17, 9.14], [3.19, 9.74, 7.35], [1.26, 0.54, 8.37], [10.99, 9.73, 6.92], [10.87, 9.26, 0.43], [9.31, 2.12, 5.08], [10.4, 10.69, 4.2], [10.87, 3.26, 3.09], [2.55, 4.17, 3.1], [1.49, 2.54, 1.11], [6.13, 10.42, 6.71], [5.39, 9.27, 4.18], [7.47, 1.83, 7.29], [4.83, 10.05, 9.31], [0.15, 0.72, 10.78]], "O": [[4.17, 6.25, 11.16], [7.28, 6.06, 4.08], [0.68, 3.02, 5.55], [7.66, 8.35, 5.35], [3.41, 6.73, 2.41], [2.08, 5.49, 9.66], [1.79, 1.68, 3.57], [6.06, 10.62, 1.87], [5.87, 2.04, 9.55], [5.23, 8.17, 1.52], [7.2, 4.21, 8.94], [4.36, 2.0, 1.41], [1.37, 9.17, 4.65], [2.48, 3.37, 8.14], [9.54, 3.71, 7.18], [10.08, 4.97, 4.82], [1.75, 7.43, 0.12], [10.1, 1.22, 7.46], [9.6, 7.37, 3.83], [8.7, 1.05, 2.67], [8.83, 0.11, 0.21], [2.91, 1.02, 10.63], [5.44, 4.07, 3.95], [9.24, 7.59, 7.81], [9.87, 5.44, 2.11], [5.33, 3.41, 7.3], [3.4, 3.54, 10.71], [1.78, 0.6, 5.85], [7.96, 3.85, 2.75], [5.62, 1.62, 5.4], [0.7, 3.33, 10.04], [7.51, 8.46, 2.73], [3.39, 5.77, 4.73], [7.06, 1.97, 0.89], [3.36, 7.64, 9.14], [0.27, 7.93, 9.18]], "Si": [[10.31, 8.66, 8.25], [4.76, 6.62, 1.46], [7.97, 7.55, 3.97], [9.01, 2.25, 6.78], [10.5, 6.0, 3.56], [5.99, 9.18, 2.56], [1.35, 3.0, 2.7], [4.52, 2.3, 6.48], [3.08, 2.25, 0.51], [0.84, 8.59, 10.59], [1.63, 0.21, 10.05], [4.8, 10.58, 7.73], [9.11, 0.59, 4.19], [10.45, 3.36, 4.73], [1.95, 2.06, 5.11], [6.5, 2.89, 8.36], [2.51, 0.15, 7.26], [9.53, 3.85, 2.11], [2.36, 5.88, 3.31], [3.82, 4.2, 4.31], [0.18, 9.98, 5.3], [2.27, 3.91, 9.59], [6.66, 4.91, 3.07], [0.12, 2.35, 0.1], [3.36, 9.26, 9.09], [6.66, 9.66, 5.22], [2.86, 6.7, 10.35], [6.78, 0.74, 6.15], [10.17, 10.57, 10.82], [10.84, 11.07, 7.99], [8.55, 1.45, 1.09]]}}, "density": {"method": "The volume that VASP's r²SCAN+rVV10 gave after the learned potential's quench.", "known_error": "It was 4% from the measured density (root mean square) in 45 oxide glasses and dense films.", "caution": "Some of these results are doubtful; see the notes after them.", "g_per_cm3": 2.42, "notes_on_the_results": {"caution": ["In this cell, 6.9% of the volume lies over 2.2 Å from any atom, where another cell of this glass has 0%. Such holes can put the density, the conductivity and the dielectric constants far under a dense film's."]}}, "thermal_conductivity": {"method": "Calculated by the harmonic theory of Allen and Feldman, in r²SCAN+rVV10 without spin, by our plane-wave PAW DFT code. That relaxed the cell's atoms again at its volume, to 0.003 eV/Å, and found its force constants by perturbation theory, at 500 eV and Γ. They were interpolated to 4×4×4 wavevectors, with the long-ranged forces of the Born charges. A mode's diffusivity sums its couplings to the others by the heat flux, and we gave that sum's delta function a Gaussian's standard deviation of 1.6 meV, which is four spacings of the lower half of the modes. The modes have Bose–Einstein statistics, and the structure is frozen at every temperature. Anharmonicity, the long free paths of sound waves, any electrons' heat and a film's interfaces are left out.", "known_error": "It usually reads low, and it failed its check on films. For about 55 bulk oxide glasses at room temperature, it gave a median 0.8 of the measured value, and 0.65 to 1.1 for eight in ten. About a quarter of those were measured as diffusivities, which we multiplied by our own heat capacities. For 19 oxide and nitride films the median was 0.8 too, but that range was 0.5 to 1.6, and it predicted the changes between one laboratory's films no better than assuming none. In–Zn and In–Ga–Zn oxides read 0.45 to 0.75, and no oxide of Hf or Zr could be checked. Other temperatures are nearly unchecked, and the cold values can be much lower still, as Si₃N₄'s was at 100 K.", "at_300_k_w_per_m_k": 0.781, "along_x_y_and_z_at_300_k_w_per_m_k": [0.833, 0.776, 0.734], "by_temperature_w_per_m_k": {"100 K": 0.364, "150 K": 0.523, "200 K": 0.636, "250 K": 0.719, "300 K": 0.781, "400 K": 0.866, "500 K": 0.919, "600 K": 0.953}}, "dielectric_response": {"method": "Perturbation theory in r²SCAN+rVV10 by our DFT code, on a shifted 2×2×2 mesh, with the ions' part from the harmonic modes at Γ. One soft mode can dominate that part in a cell.", "known_error": "These weren't themselves checked against measurements. In 356 oxide cells both constants were a median 2% above those of a method in VASP, whose static constant erred by about 25% against measured oxides. That one was 1.6 to 1.8 times too high for five of nine films with much La or Zr, and only 0.4 to 0.6 of the four highest measured constants, those of Nb₂O₅, SrTa₂O₆, LaLuO₃ and a bismuth borate.", "electronic_dielectric_constant": 2.68, "static_dielectric_constant": 6.16, "mean_born_charges_e": {"Ca": 2.4, "N": -2.09, "O": -1.78, "Si": 3.01}}, "run_times": ["r²SCAN+rVV10 relaxation, perturbation theory with a field and Allen–Feldman sums in our DFT code (96 atoms): 405 s on 16 vCPUs (AMD EPYC)."]}